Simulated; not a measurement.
{"formula": "BaRhZn3", "space_group": "Imma", "property": "electric field gradients and quadrupole couplings", "method": {"name": "r²SCAN", "program": "dft", "known_error": "In our tests on 74 crystals, 83 quadrupole couplings of various elements lay typically 10% from the measured ones, and within 25% four times in five, though small ones can be far off."}, "notes": ["The gradients are for atoms at rest. Vzz is the tensor's principal value of largest size. A coupling is the size of eQVzz/h, for the isotope's tabulated quadrupole moment Q (Stone, IAEA, INDC(NDS)-0833, 2021). A site's number counts its element's sites in the structure's order."], "caution": "Some of these results are doubtful; see the notes after them.", "structure": {"cell": {"a": 6.637, "b": 9.56, "c": 7.036}, "sites": [["Ba", "4e", 0, 0.25, 0.4208], ["Rh", "4a", 0, 0, 0], ["Zn", "4e", 0, 0.25, 0.928], ["Zn", "8g", 0.25, 0.541, 0.25]], "relaxed_in": "r²SCAN", "starting_structure": "a calculated one from the Open Quantum Materials Database"}, "values": {"sites": {"Ba": {"Vzz_1e21_V_per_m2": -2.71, "asymmetry": 0.0, "isotope": "137Ba", "quadrupole_coupling_size_MHz": 15.4, "highest_NQR_line_MHz": 7.72}, "Rh": {"Vzz_1e21_V_per_m2": 2.13, "asymmetry": 1.0}, "Zn1": {"Vzz_1e21_V_per_m2": -11.3, "asymmetry": 0.12, "Vzz_axis": "along b (towards a neighbouring Rh)", "isotope": "67Zn", "quadrupole_coupling_size_MHz": 33.3, "highest_NQR_line_MHz": 9.95}, "Zn2": {"Vzz_1e21_V_per_m2": -12.4, "asymmetry": 0.08, "Vzz_axis": "towards a neighbouring Rh", "isotope": "67Zn", "quadrupole_coupling_size_MHz": 36.6, "highest_NQR_line_MHz": 11.0}}}, "ground_state": {"method": "r²SCAN", "program": "dft", "energy_above_hull_meV_per_atom": 0, "magnetic_order": "none"}, "notes_on_the_results": {"notes": ["At Ba and Rh, a coarser mesh of k-points may change the gradient by up to a quarter, or by 0.04 × 10²¹ V/m² where it is small.", "Where the asymmetry is near 1, Vzz's sign and axis say little."]}, "run_times": {"this_property": ["r²SCAN single point with electric field gradients, 2 runs (10 atoms): 20 s (10×10×10 k-mesh) and 21 s (1,728 k-points) on 16 vCPUs (AMD EPYC)."]}}